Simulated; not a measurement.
{"formula": "La3IrSb", "space_group": "Pnma", "property": "Mössbauer parameters", "of": {"nucleus": "193Ir"}, "method": {"name": "r²SCAN+rVV10", "program": "dft", "known_error": "These runs use the DFT code's usual PAW data, as the ground state did."}, "notes": ["The hyperfine field rests on the calculated magnetic order, leaves out its orbital and dipolar parts, which can be as large, and isn't given as a value. It has hardly been tested at this nucleus, and may be several times off.", "Spin–orbit coupling is left out, which can move the gradients at and beside Ir and Sb. In our tests it moved some heavy elements' by next to nothing, and Bi's in Bi₂Se₃ by over half.", "The gradients are those of the magnetic state, whose order, uneven filling of the orbitals or slight distortion can give a site a gradient or an asymmetry that the structure's symmetry forbids."], "caution": "The crystal's structure or ground state is in some doubt; see the notes after the results.", "values": {"sites": {"Ir": {"isomer_shift_mm_per_s": 3.3, "quadrupole_splitting_mm_per_s": -3.69, "Vzz_1e21_V_per_m2": -22.6, "asymmetry": 0.61, "Vzz_axis": "at 56° to its shortest bond (to La)", "contact_hyperfine_field_T": null}}}, "structure": {"cell": {"a": 8.498, "b": 4.387, "c": 16.625}, "sites": [["La", "4c", 0.0123, 0.25, 0.0974], ["La", "4c", 0.156, 0.25, 0.7032], ["La", "4c", 0.3494, 0.25, 0.9544], ["Ir", "4c", 0.2788, 0.25, 0.5435], ["Sb", "4c", 0.1366, 0.25, 0.2988]], "relaxed_in": "r²SCAN+rVV10", "starting_structure": "a calculated one from the Alexandria database"}, "ground_state": {"method": "r²SCAN+rVV10", "program": "dft", "energy_above_hull_meV_per_atom": 32, "magnetic_order": "ferromagnetic", "kind_of_order_is_decided_in_this_method": false}, "notes_on_the_results": {"notes": ["The parameters are for atoms at rest. Velocities are for the γ ray of 73 keV. The splitting has the sign of eQVzz, for the ground level's tabulated quadrupole moment Q of +751 mb (Stone, IAEA, INDC(NDS)-0833, 2021).", "At Ir the calculation gives a contact hyperfine field of +0.2 T, counted as positive along the crystal's net spin moment.", "By Löwdin's projections in the DFT code, Ir's d orbitals hold 8.08 electrons, and dxy + dx²−y² − (dxz + dyz)/2 − dz² is 0.00, with z along the axis of Vzz. These counts move charge from anions to cations, so they compare only between sites with like neighbours, and to about 0.03 electron. A positive imbalance makes Vzz more positive, but uneven p orbitals, which aren't counted, often outweigh it.", "The isomer shift is against Ir metal, from the density at the nucleus by a straight line that is fitted to the measured shifts of 7 sites. So few sites make the known error itself unsure, and five of them are complex ions, which we calculated in salts of our own choice.", "The remaining notes are on the crystal's structure and ground state.", "Started from a learned potential's guess instead, DFT relaxes the crystal into another form, with space group Pnma and 30.37 Å³ per atom, which is 32 meV per atom lower.", "The crystal lies 32 meV per atom above another structure of this formula, one built by analogy with a form of La₃IrBi, in space group Pnma too but with its atoms arranged differently.", "The magnetic order is undecided, since a rougher run with opposed spins, which are slight within the atomic spheres, ended near or below parallel spins and wasn't followed up. DFT often gives a metal weak moments that the real one lacks, so this one's may not be real."]}, "run_times": {"this_property": ["r²SCAN+rVV10 single point with electric field gradients (20 atoms, 324 k-points, spin-polarised): 4.5 min on 16 vCPUs (Intel Xeon).", "r²SCAN+rVV10 single point with electric field gradients on a coarser k-mesh as a check (20 atoms, 144 k-points, spin-polarised): 3.8 min on 16 vCPUs (Intel Xeon).", "r²SCAN+rVV10 single point (20 atoms, 144 k-points, spin-polarised): 2.8 min on 16 vCPUs (Intel Xeon).", "Together these used 3.0 vCPU-hours."]}}